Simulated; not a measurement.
{"what": "Decomposition of Zn(C2H5)F in the gas", "formula": "ZnC2H5F", "about": "The first step by which one uncharged molecule falls into two, in the gas, which competes with atomic layer deposition. Routes of several steps, chains of radicals, reactions between molecules and those on surfaces weren't searched, and any of them can be far faster. The molecule is a precursor, a co-reactant or a possible by-product of a cycle that deposits a conductor, and may never have been made. Formulas show which atoms are joined, and no multiple bonds.", "method": {"program": "The DFT code, in Gaussian basis sets, with all electrons and scalar relativity (X2C), but for the values that are marked as in plane waves.", "search": "The learned potential OrbMol-v2 searched each species' shapes, conformers and spins. It also ranked the breaking of every bond outside a ring, and the usual eliminations, in which an atom or group moves through a ring of up to six to another that then leaves. It sought the saddles of up to six with low products. DFT followed the loss of each ligand from a metal, and what the potential found likeliest of the rest. Retro-ene steps, those that break two bonds of a ring, and most within one alkyl group weren't searched.", "structures": "The lowest few forms of each low spin, and the saddles, were relaxed in PBE0-D3(BJ), which also gave the harmonic vibrations. That used x2c-TZVPPall on C and H, and the energies' basis on other atoms.", "energies": "Single points on those structures, each with a search for lower electronic states, in x2c-TZVPPall (quadruple zeta from K on) with added diffuse functions, and with no counterpoise correction. Open shells are unrestricted, and so is a singlet where that lowers it. Each species has the spin that is lowest in ωB97M-V, which is the main method, and a saddle has the molecule's. ωB97M(2) is a double hybrid, which can fail badly for a partly filled d shell.", "CCSD(T)": "On restricted Hartree–Fock orbitals, in x2c-TZVPPall, plus MP2's change on going to x2c-QZVPPall with added diffuse functions. Hf to Hg instead have cc-pwCVTZ-PP and cc-pwCVQZ-PP, with core potentials. The valence is correlated, with any shells just under it. It isn't extrapolated to a complete basis.", "plane_waves": "Four functionals that are used on metals' surfaces are shown for comparison, and enter no rate. They are PAW single points on the same structures and spins, with 10 Å or more between periodic images, and cutoffs centred on 510 or 570 eV. RPBE has no dispersion, and optB88-vdW is close kin to rev-vdW-DF2, so their agreement shows little.", "thermal_terms": "An ideal gas of rigid rotors with unscaled harmonic vibrations, in one conformer. The entropy of modes under about 100 cm⁻¹ is damped by Grimme's formula. All the methods share these terms, and the spin–orbit shift.", "charges_and_bond_orders": "Intrinsic charges come from the DFT code's own form of intrinsic atomic orbitals, and bond orders are Wiberg–Mayer indices in similar orbitals.", "rates": "A channel with a saddle has transition-state theory's rate, with no tunnelling. One without is a rough ceiling, as no path was calculated: the equilibrium constant, times the rate at which its products would rejoin at every collision of hard spheres 5 Å across. That ceiling and kT/h cap every channel. A barrier to rejoining, a change of spin or the need to line up can make the real rate lower by powers of ten. Each is then slowed to 100 Pa of N2 by Lindemann and Hinshelwood's formula, with strong collisions and harmonic states. They're forward rates alone, and an error of 10 kJ/mol changes one 8-fold at 300 °C. The shared entropies' error can be tenfold too, and isn't in the spread."}, "check_against_measurements": "A check on 9 measured activation energies (of β-hydride elimination from alkyls of B, Al and Ga, and of the decay of SiH4, Si2H6 and GeH4) missed its marks, as only 5 gave a saddle in PBE0. With ωB97M-V added for such saddles, 9 of the same cases give one, and ωB97M-V is off by a mean of 10 kJ/mol (6.3%), and most on Si2H6, whose saddle lies under its products. Its changes between like molecules are 83% off, and too few are clear for a verdict. On 36 measured main-group bond enthalpies (nearly all to H, halogens or alkyls, and none of them to Ga or In), ωB97M-V is off by a mean of 10 kJ/mol (3.1%), and passes the marks that were set beforehand. Bonds like this one missed the check: ωB97M-V puts the first bonds of ZnEt2, CdMe2 and HgMe2 15 to 26% over their measured values, and CCSD(T) is high too. Those had too few cases like this molecule's fastest channel to check it. Against 5 measured rates of silanes' and aluminium alkyls' eliminations at high pressure, the rates were off by a mean factor of 18.1 in ωB97M-V, 19.8 in PBE0-D3(BJ) and 86.0 in r²SCAN-D4. As free-energy barriers, in ωB97M-V, 8 differences between them of over 0.2 eV (0.68 on average) were 29% off, and 100% had the right sign. So ωB97M-V missed our pass mark (tenfold, with differences under 50% off and 85% right in sign). No transition metal's rate was checked, nor the slowing at low pressure.", "searched": {"starts_of_the_molecule": 28, "channels_ranked_by_the_learned_potential": 9, "saddles_sought": 3, "saddles_that_it_found": 2}, "channels": [{"reaction": "Zn(C2H5)F → ZnHF + C2H4", "how": "H moves from C to Zn through a ring of 4 atoms, and the bond between that Zn and C breaks", "products_less_the_molecule": {"enthalpy_at_298_K_kJ_per_mol": {"ωB97M-V": 103.5, "PBE0-D3(BJ)": 120.1, "r²SCAN-D4": 112.2, "ωB97M(2)": 108.7, "CCSD(T)": 111.4}, "agreement": "They agree on its sign, and span 17 kJ/mol, or 16% of ωB97M-V's.", "the_same_in_plane_waves": {"rev-vdW-DF2": 102.3, "r²SCAN+rVV10": 114.6, "optB88-vdW": 100.0, "RPBE": 90.6}, "PBE0-D3(BJ)_entropy_at_298_K_and_1_bar_J_per_mol_K": 131}, "saddle": {"notes": "It's the lowest of 16 tries with the learned potential, refined in PBE0-D3(BJ). It was followed downhill to both sides in PBE0-D3(BJ).", "over_the_molecule": {"enthalpy_at_298_K_kJ_per_mol": {"ωB97M-V": 228.7, "PBE0-D3(BJ)": 226.6, "r²SCAN-D4": 215.9, "ωB97M(2)": 232.0, "CCSD(T)": 227.4}, "agreement": "They agree on its sign, and span 16 kJ/mol, or 7% of ωB97M-V's.", "the_same_in_plane_waves": {"rev-vdW-DF2": 221.0, "r²SCAN+rVV10": 214.8, "optB88-vdW": 223.7, "RPBE": 224.9}, "PBE0-D3(BJ)_entropy_at_298_K_and_1_bar_J_per_mol_K": -10}, "in_PBE0-D3(BJ)": {"imaginary_wavenumber_cm⁻¹": 847, "breaking": [{"bond": "C–H", "length_Å": 1.676, "PBE0_order": 0.44}, {"bond": "Zn–C", "length_Å": 2.056, "PBE0_order": 0.21}], "forming": [{"bond": "Zn–H", "length_Å": 1.664, "PBE0_order": 0.14}], "atoms_Å": "Zn 0.000 0.000 0.000; C 1.613 -1.217 -0.381; H 2.514 -0.784 0.032; H 1.638 -1.488 -1.429; C 0.733 -1.923 0.487; H 0.126 -2.732 0.098; H 0.987 -2.042 1.534; H -0.682 -1.165 0.972; F -0.608 1.593 -0.407"}}, "forward_rate_at_300_°C": {"log10_per_s_in_100_Pa_of_N2": {"ωB97M-V": -8.2, "PBE0-D3(BJ)": -8.0, "r²SCAN-D4": -7.1, "ωB97M(2)": -8.5, "CCSD(T)": -8.1}, "in_ωB97M-V": {"at_high_pressure": {"log10_per_s": -8.2, "Arrhenius_energy_kJ_per_mol": 234, "log10_of_the_prefactor_per_s": 13.1}, "log10_of_the_share_of_10_Pa_of_this_reactant_that_this_step_alone_would_split_at_equilibrium": 0.0}}}, {"reaction": "Zn(C2H5)F → ZnF + C2H5", "how": "a ligand leaves the metal", "products_less_the_molecule": {"enthalpy_at_298_K_kJ_per_mol": {"ωB97M-V": 294.1, "PBE0-D3(BJ)": 281.0, "r²SCAN-D4": 273.0, "ωB97M(2)": 298.7, "CCSD(T)": 309.2}, "agreement": "They agree on its sign, and span 36 kJ/mol, or 12% of ωB97M-V's.", "the_same_in_plane_waves": {"rev-vdW-DF2": 284.0, "r²SCAN+rVV10": 274.8, "optB88-vdW": 280.1, "RPBE": 259.3}, "PBE0-D3(BJ)_entropy_at_298_K_and_1_bar_J_per_mol_K": 168}, "ceiling_on_the_forward_rate_at_300_°C": {"log10_per_s_in_100_Pa_of_N2": {"ωB97M-V": -8.8, "PBE0-D3(BJ)": -7.8, "r²SCAN-D4": -7.2, "ωB97M(2)": -9.1, "CCSD(T)": -10.0}, "in_ωB97M-V": {"at_high_pressure": {"log10_per_s": -8.1, "Arrhenius_energy_kJ_per_mol": 292, "log10_of_the_prefactor_per_s": 18.5}, "log10_of_the_share_of_10_Pa_of_this_reactant_that_this_step_alone_would_split_at_equilibrium": -7.0}}}, {"reaction": "Zn(C2H5)F → Zn(C2H5) + F", "how": "a ligand leaves the metal", "products_less_the_molecule": {"enthalpy_at_298_K_kJ_per_mol": {"ωB97M-V": 532.9, "PBE0-D3(BJ)": 516.2, "r²SCAN-D4": 529.0, "ωB97M(2)": 535.1, "CCSD(T)": 541.4}, "agreement": "They agree on its sign, and span 25 kJ/mol, or 5% of ωB97M-V's.", "the_same_in_plane_waves": {"rev-vdW-DF2": 541.5, "r²SCAN+rVV10": 532.4, "optB88-vdW": 534.9, "RPBE": 509.0}, "spin–orbit_shift_within_those_kJ_per_mol (only degenerate radicals' and atoms' first-order lowering)": -1.7, "PBE0-D3(BJ)_entropy_at_298_K_and_1_bar_J_per_mol_K": 138}, "ceiling_on_the_forward_rate_at_300_°C": {"log10_per_s_in_100_Pa_of_N2": {"ωB97M-V": -31.3, "PBE0-D3(BJ)": -29.8, "r²SCAN-D4": -31.0, "ωB97M(2)": -31.5, "CCSD(T)": -32.1}, "in_ωB97M-V": {"at_high_pressure": {"log10_per_s": -31.3, "Arrhenius_energy_kJ_per_mol": 533, "log10_of_the_prefactor_per_s": 17.3}, "log10_of_the_share_of_10_Pa_of_this_reactant_that_this_step_alone_would_split_at_equilibrium": -18.6}}}], "these_channels_together": {"conditions": "10 Pa of the vapour in 100 Pa of N2. In ωB97M-V at 300 °C the fastest is Zn(C2H5)F → ZnHF + C2H4, which has the rate of its saddle. It's for single molecules, with no oligomer counted.", "fastest_of_them_at_300_°C": {"ωB97M-V": "Zn(C2H5)F → ZnHF + C2H4", "PBE0-D3(BJ)": "Zn(C2H5)F → ZnF + C2H5", "r²SCAN-D4": "Zn(C2H5)F → ZnHF + C2H4", "ωB97M(2)": "Zn(C2H5)F → ZnHF + C2H4", "CCSD(T)": "Zn(C2H5)F → ZnHF + C2H4"}, "log10_of_the_forward_rate_per_s": {"100 °C": {"ωB97M-V": -19.6, "PBE0-D3(BJ)": -19.3, "r²SCAN-D4": -17.8, "ωB97M(2)": -20.1, "CCSD(T)": -19.4}, "200 °C": {"ωB97M-V": -12.7, "PBE0-D3(BJ)": -12.3, "r²SCAN-D4": -11.3, "ωB97M(2)": -13.1, "CCSD(T)": -12.6}, "300 °C": {"ωB97M-V": -8.1, "PBE0-D3(BJ)": -7.6, "r²SCAN-D4": -6.8, "ωB97M(2)": -8.4, "CCSD(T)": -8.1}, "400 °C": {"ωB97M-V": -4.8, "PBE0-D3(BJ)": -4.3, "r²SCAN-D4": -3.7, "ωB97M(2)": -5.1, "CCSD(T)": -4.9}}, "spread_across_methods_in_powers_of_ten": {"100 °C": 2.3, "200 °C": 1.8, "300 °C": 1.6, "400 °C": 1.4}, "°C_at_which_the_forward_rate_reaches_0.01_per_s": {"ωB97M-V": 515, "PBE0-D3(BJ)": 495, "r²SCAN-D4": 470, "ωB97M(2)": 530, "CCSD(T)": 525}, "°C_at_which_Zn(C2H5)F → ZnHF + C2H4_alone_would_split_1%_of_10_Pa_of_its_reactant_at_equilibrium": {"ωB97M-V": 90, "PBE0-D3(BJ)": 150, "r²SCAN-D4": 120, "ωB97M(2)": 110, "CCSD(T)": 120}}, "species": [{"species": "Zn(C2H5)F", "spin_in_ωB97M-V": "singlet", "in_PBE0-D3(BJ)": {"ligands": [{"ligand": "C2H5", "count": 1, "distances_Å": {"Zn–C": [1.913]}, "summed_bond_order": 0.7, "intrinsic_charge_e": -0.47}, {"ligand": "F", "count": 1, "distances_Å": {"Zn–F": [1.744]}, "summed_bond_order": 0.31, "intrinsic_charge_e": -0.81}], "centre's_charge_e": {"intrinsic": 1.29, "Bader": 1.02}, "dipole_moment_D": 3.0, "highest_filled_level_eV": -8.14, "orbital_gap_eV": 7.43, "zero_point_energy_kJ_per_mol": 175.4, "entropy_at_298_K_J_per_mol_K": 320, "atoms_Å": "Zn 0.000 0.000 0.000; C 1.142 -1.480 0.408; H 2.046 -1.071 0.869; H 1.459 -1.915 -0.544; C 0.520 -2.548 1.304; H -0.369 -2.993 0.854; H 1.226 -3.361 1.494; H 0.223 -2.147 2.275; F -1.043 1.347 -0.370"}}, {"species": "ZnF", "spin_in_ωB97M-V": "doublet", "in_PBE0-D3(BJ)": {"ligands": [{"ligand": "F", "count": 1, "distances_Å": {"Zn–F": [1.776]}, "summed_bond_order": 0.37, "intrinsic_charge_e": -0.84}], "centre's_charge_e": {"intrinsic": 0.84, "Bader": 0.71}, "atoms_Å": "Zn 0.000 0.000 0.000; F 0.119 -0.606 1.665"}}, {"species": "C2H5", "spin_in_ωB97M-V": "doublet", "in_PBE0-D3(BJ)": {"bond_lengths_Å": {"C–H": [1.08, 1.09, 1.1], "C–C": [1.48]}, "atoms_Å": "C 0.000 0.000 0.000; H -0.534 0.409 0.847; H -0.582 -0.301 -0.861; C 1.445 -0.302 0.085; H 1.968 0.394 0.744; H 1.925 -0.270 -0.895; H 1.629 -1.309 0.488"}}, {"species": "Zn(C2H5)", "spin_in_ωB97M-V": "doublet", "in_PBE0-D3(BJ)": {"ligands": [{"ligand": "C2H5", "count": 1, "distances_Å": {"Zn–C": [2.042]}, "summed_bond_order": 0.61, "intrinsic_charge_e": -0.51}], "centre's_charge_e": {"intrinsic": 0.52, "Bader": 0.28}, "atoms_Å": "Zn 0.000 0.000 0.000; C -0.171 -2.029 -0.160; H -1.070 -2.187 -0.761; H -0.374 -2.373 0.857; C 1.054 -2.689 -0.763; H 1.260 -2.327 -1.773; H 0.928 -3.775 -0.834; H 1.951 -2.511 -0.166"}}, {"species": "F", "spin_in_ωB97M-V": "doublet"}, {"species": "ZnHF", "spin_in_ωB97M-V": "singlet", "in_PBE0-D3(BJ)": {"ligands": [{"ligand": "F", "count": 1, "distances_Å": {"Zn–F": [1.737]}, "summed_bond_order": 0.3, "intrinsic_charge_e": -0.81}, {"ligand": "H", "count": 1, "distances_Å": {"Zn–H": [1.488]}, "summed_bond_order": 0.72, "intrinsic_charge_e": -0.42}], "centre's_charge_e": {"intrinsic": 1.24, "Bader": 1.0}, "atoms_Å": "Zn 0.000 0.000 0.000; F 0.410 1.517 0.739; H -0.352 -1.300 -0.634"}}, {"species": "C2H4", "spin_in_ωB97M-V": "singlet", "in_PBE0-D3(BJ)": {"bond_lengths_Å": {"C–H": [1.08], "C–C": [1.32]}, "atoms_Å": "C 0.000 0.000 0.000; H 0.339 -0.491 0.905; H 0.673 0.726 -0.442; C -1.177 -0.274 -0.539; H -1.516 0.216 -1.444; H -1.849 -1.000 -0.097"}}], "relaxed_again_in_plane_waves": {"method": "From the same search, relaxed in rev-vdW-DF2 with the spin held, and with vibrations by finite differences. Its entropy is harmonic, at 1 bar, with softer modes raised to 50 cm⁻¹.", "species": [{"species": "Zn(C2H5)F", "in_rev-vdW-DF2": {"spin": "singlet", "entropy_at_298_K_J_per_mol_K": 323, "wavenumbers_cm⁻¹_(imaginary_as_negative)": "102 129 236 258 510 644 666 931 948 1002 1183 1220 1371 1411 1453 1456 2936 2948 2985 2994 3016"}}]}, "run_times": ["search over shapes, conformers and spins, with the learned potential OrbMol-v2, 6 runs (2 to 9 atoms): 13 to 27 s each on 4 vCPUs (AMD EPYC, Intel Xeon).", "rev-vdW-DF2 relaxations and vibrations in plane waves, in the DFT code (9 atoms): 532 s on 8 vCPUs (AMD EPYC).", "single points in four functionals in plane waves, in the DFT code, 9 runs (1 to 9 atoms): 52 to 129 s each on 8 vCPUs (AMD EPYC).", "PBE0-D3(BJ) relaxations and vibrations, in the DFT code, 7 runs (1 to 9 atoms): 5 to 124 s each on 4 vCPUs (AMD EPYC).", "single points in four functionals, with PBE0's charges and bond orders, in the DFT code, 8 runs (1 to 9 atoms): 7 to 63 s each on 4 vCPUs (AMD EPYC).", "survey of the ways to fall apart, with the learned potential OrbMol-v2 (9 atoms): 22 s on 4 vCPUs (AMD EPYC).", "CCSD(T) in a triple-zeta basis, and MP2 in a quadruple-zeta one, in the DFT code, 3 runs (8 to 9 atoms): 32 to 75 s each on 8 vCPUs (AMD EPYC).", "CCSD(T) in a triple-zeta basis, and MP2 in a quadruple-zeta one, in the DFT code, 5 runs (1 to 7 atoms): 4 to 10 s each on 4 vCPUs (AMD EPYC).", "search for a saddle point, with the learned potential OrbMol-v2, 3 runs (9 atoms): 107 to 201 s each on 4 vCPUs (AMD EPYC).", "PBE0-D3(BJ) saddle search and vibrations, in the DFT code (9 atoms): 164 s on 4 vCPUs (AMD EPYC)."]}